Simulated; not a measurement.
{"formula": "C10H13BrO4S", "space_group": "P-1", "property": "Bader charges", "method": {"name": "r²SCAN+rVV10, with Bader's analysis of the density", "program": "our DFT code", "known_error": "In our tests on over 100 crystals, our DFT code's and VASP's mean charges of an element differed by 0.01 e in the median, and by about 0.3 e at most, in perchlorates, where our DFT code's match a calculation with all the electrons."}, "notes": ["Sites are numbered by element in the order of the structure's list, and are given only where an element's atoms differ by 0.05 e or more.", "A Bader charge is not an oxidation state: in a salt it's usually smaller, and in an alloy it also counts how the atoms share the space.", "Our own script averages the atoms' charges, and gives any maximum of the density on a bond between two like atoms of a non-metal or metalloid to those atoms.", "The remaining notes are on the crystal's structure and ground state.", "In a crystal of molecules, the gap in r²SCAN+rVV10 was typically 35 to 45% narrower than by G₀W₀ in our tests."], "structure": {"cell": {"a": 5.985, "b": 9.065, "c": 10.554, "alpha": 88.83, "beta": 85.99, "gamma": 77.58}, "sites": [["C", "2i", 0.0289, 0.2569, 0.4016], ["C", "2i", 0.0457, 0.6648, 0.8235], ["C", "2i", 0.072, 0.7618, 0.4645], ["C", "2i", 0.1512, 0.6823, 0.6906], ["C", "2i", 0.1862, 0.7446, 0.0096], ["C", "2i", 0.2734, 0.8336, 0.4636], ["C", "2i", 0.2798, 0.665, 0.1271], ["C", "2i", 0.3283, 0.8565, 0.9603], ["C", "2i", 0.3392, 0.7741, 0.692], ["C", "2i", 0.3916, 0.8401, 0.5653], ["H", "2i", 0.0591, 0.1721, 0.5934], ["H", "2i", 0.0053, 0.7987, 0.0251], ["H", "2i", 0.1191, 0.1467, 0.364], ["H", "2i", 0.1248, 0.6515, 0.4177], ["H", "2i", 0.1523, 0.3298, 0.4003], ["H", "2i", 0.1696, 0.5917, 0.1661], ["H", "2i", 0.2898, 0.7489, 0.1977], ["H", "2i", 0.2979, 0.9551, 0.0222], ["H", "2i", 0.3308, 0.8798, 0.3744], ["H", "2i", 0.4517, 0.5973, 0.1052], ["H", "2i", 0.4946, 0.7065, 0.73], ["H", "2i", 0.4622, 0.107, 0.4415], ["H", "2i", 0.5109, 0.8041, 0.9526], ["O", "2i", 0.0129, 0.9881, 0.8076], ["O", "2i", 0.1571, 0.3185, 0.1499], ["O", "2i", 0.2076, 0.6334, 0.9086], ["O", "2i", 0.4074, 0.037, 0.7747], ["S", "2i", 0.2595, 0.933, 0.8065], ["Br", "2i", 0.3047, 0.4707, 0.6419]], "relaxed_in": "r²SCAN+rVV10", "starting_structure": "a measured one from the Crystallography Open Database"}, "values": {"mean_charges_e": {"C": 0.18, "H": 0.07, "O": -1.27, "S": 2.54, "Br": -0.12}, "charges_of_unlike_sites_e": {"C1": 0.03, "C2": 1.68, "C3": 0.02, "C4": 0.01, "C5": 0.46, "C6": -0.05, "C7": 0.0, "C8": -0.17, "C9": -0.11, "C10": -0.08, "H1": 0.05, "H2": 0.07, "H3": 0.05, "H4": 0.04, "H5": 0.04, "H6": 0.04, "H7": 0.05, "H8": 0.11, "H9": 0.09, "H10": 0.05, "H11": 0.12, "H12": 0.07, "H13": 0.12, "O1": -1.37, "O2": -1.21, "O3": -1.15, "O4": -1.37}, "mean_basin_volumes_Å3": {"C": 8.2, "H": 6.2, "O": 17.3, "S": 6.9, "Br": 34.6}}, "ground_state": {"method": "r²SCAN+rVV10", "program": "our DFT code", "energy_above_hull_meV_per_atom": 228, "magnetic_order": "none"}, "notes_on_the_results": {"notes": ["The basins leave out 2% of the cell, where the density is under 0.001 electrons per bohr³."]}, "run_times": {"this_property": ["Our DFT code, r²SCAN+rVV10 single point with Bader charges (58 atoms, 72 k-points): 35 s on 16 vCPUs (Intel Xeon)."]}}